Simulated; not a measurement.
{"formula": "CaSbO2I", "space_group": "P2_1/m", "property": "band gap", "method": {"name": "HSE06, without phonons or spin–orbit coupling, but for the values that name the coupling", "program": "dft", "known_error": "In our tests on 31 oxides and halides of Zn, Cd, Ga, In, Ge, Sn or Sb, HSE06's gap was nearly always narrower than the measured one, by 0.55 eV on average."}, "notes": ["HSE06's band edges were sought on its k-mesh, at points where the ground state's bands lie at or near their edges, and where its own levels pointed to a narrower gap. So a place that symmetry doesn't fix is usually taken from those bands, and is only rough.", "The change that spin–orbit coupling makes to the gap is from HSE06 made self-consistent with it.", "Coordinates of k are in the reciprocal axes of the conventional cell."], "caution": "The crystal's structure or ground state is in some doubt; see the notes after the results.", "values": {"band_gap_eV": 3.55, "gap_type": "indirect", "valence_top_at": "near k = (0.33, 0, 0.33)", "conduction_bottom_at": "near k = (0.1, 0.36, 0.18)", "least_direct_gap_eV": 4.27, "least_direct_gap_at": "near k = (0.19, 0, 0.31)", "band_gap_with_spin_orbit_eV": 3.43, "least_direct_gap_with_spin_orbit_eV": 4.12}, "structure": {"cell": {"a": 7.303, "b": 4.116, "c": 7.626, "beta": 104.12}, "sites": [["Ca", "2e", 0.1588, 0.25, 0.4207], ["Sb", "2e", 0.1417, 0.25, 0.9054], ["O", "2e", 0.9728, 0.25, 0.0915], ["O", "2e", 0.9869, 0.25, 0.6527], ["I", "2e", 0.5607, 0.25, 0.2955]], "relaxed_in": "r²SCAN", "starting_structure": "a calculated one from the Alexandria database"}, "ground_state": {"method": "r²SCAN", "program": "dft", "energy_above_hull_meV_per_atom": 14, "band_gap_eV": 3.01, "band_gap_with_spin_orbit_eV": 2.9, "magnetic_order": "none"}, "notes_on_the_results": {"notes": ["The remaining notes are on the crystal's structure and ground state.", "The crystal lies 14 meV per atom above another structure of this formula, one from OQMD in space group Cmcm."]}, "run_times": {"this_property": ["HSE06 single point with band energies, 2 runs (10 atoms): 17 s (16 k-points, bands at 4 k-points) and 29 s (30 k-points, bands at 10 k-points) on 16 vCPUs (Intel Xeon).", "HSE06+SOC single point with band energies (10 atoms, 16 k-points, bands at 4 k-points): 2.2 min on 16 vCPUs (Intel Xeon).", "Together these used 47 vCPU-minutes."]}}